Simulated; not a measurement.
{"formula": "K2AgIn3Se6", "space_group": "C2/c", "property": "the band gap in LAK, TASK, mTASK or HLE17, semilocal stand-ins for a hybrid", "method": {"name": "a meta-GGA made for gaps, starting from the crystal as relaxed in r²SCAN+rVV10", "program": "VASP 6.6.1", "settings": {"functional": "LAK"}, "run_in": "LAK", "in_general": "Each meta-GGA is self-consistent on the ground state's structure and magnetic order, without spin–orbit coupling. Against measured gaps, our mean signed errors for s–p semiconductors and for insulators over 4.5 eV were: TASK +0.1 and −0.5 eV, mTASK +0.4 and +0.5, LAK −0.2 and −2.4, HLE17 −0.3 and −1.7, and r²SCAN −0.6 and −2.5. All were low for oxides with empty d shells, and TASK averaged −0.7 in oxides and fluorides. VASP gives the levels, and our own scripts find the band edges. Any check in GPAW calls Libxc through a wrapper of our own for LAK and HLE17, and makes some of its PAW files afresh."}, "values": {"band_gap_in_LAK_in_eV": 1.91, "excess_of_the_least_direct_gap_over_the_band_gap_in_LAK_in_eV": 0}, "structure": {"cell": {"a": 11.674, "b": 11.668, "c": 21.268, "beta": 98.1}, "sites": [["K", "8f", 0.07, 0.1775, 0.0837], ["K", "8f", 0.1545, 0.4504, 0.4163], ["Ag", "4e", 0, 0.0628, 0.25], ["Ag", "4e", 0, 0.5667, 0.25], ["In", "8f", 0.0355, 0.1845, 0.8901], ["In", "8f", 0.2132, 0.4364, 0.6107], ["In", "8f", 0.247, 0.186, 0.75], ["Se", "8f", 0.046, 0.3345, 0.5375], ["Se", "8f", 0.0995, 0.4258, 0.1743], ["Se", "8f", 0.118, 0.0531, 0.6736], ["Se", "8f", 0.1396, 0.2018, 0.3262], ["Se", "8f", 0.1565, 0.0363, 0.9628], ["Se", "8f", 0.1563, 0.317, 0.8267]], "relaxed_in": "r²SCAN+rVV10", "starting_structure": "a calculated one from the Materials Project"}, "notes_on_the_results": {"notes": ["Band gap in LAK, by VASP, on the structure that r²SCAN+rVV10 gave: 1.91 eV, direct, at Γ.", "Band gap in r²SCAN+rVV10 itself, by our DFT code in the ground state: 1.58 eV, direct, at Γ."]}, "run_times": {"this_calculation": ["VASP, LAK ground state and band-edge search (48 atoms, 9 k-points): 3.3 h on 16 vCPUs (AMD EPYC)."]}}